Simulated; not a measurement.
{"formula": "Mn5Ru6Ga", "space_group": "Cmmm", "property": "magnetocrystalline anisotropy and orbital moments", "method": {"name": "r²SCAN with spin–orbit coupling, in the projected form, by second variation, summed by tetrahedra", "program": "dft", "known_error": "On 20 ferromagnetic metals in our tests, given their measured structures and orders, it had the measured easy direction for 16 and the anisotropy constant within a factor of two for 10, but another order can reverse its sign. r²SCAN has no unique form for spins that can tilt. On 60 random magnets with small cells, in the DFT code but with smearing, older PAW data and coarser k-meshes, the spin–orbit part in its multicollinear form, which we trust less, differed from the projected form's by a median of 21%, and had the other sign for 6. In the projected form, second variation came within 10% of self-consistent runs for 56 of the 58 of those that had both."}, "notes": ["These values belong to the calculated collinear order, which may well not be the real one, and another order would have others.", "The anisotropy is for 0 K, and includes the dipolar energy. We haven't tested the orbital moments against measurements.", "An element's sites are numbered as they come in the structure.", "The remaining notes are on the crystal's structure and ground state.", "r²SCAN can give a metal moments that are too large, or that the real one lacks, and can choose the wrong order.", "r²SCAN's large moments on Mn made several metals' volumes over 5% too large in our tests."], "caution": "Some of these results are doubtful; see the notes after them.", "values": {"anisotropy_constant_MJ_per_m3": 0.06, "anisotropy_energy_meV_per_magnetic_atom": 0.012, "easy_axis": "c", "hard_axis": "b", "direction_is_clear_of_the_k_point_error": false, "spin_magnetisation_T": 1.08, "orbital_moments_μB": {"spins along c": {"Mn1": 0.03, "Mn2": 0.029, "Mn3": 0.022, "Ru1": 0.05, "Ru2": 0.05}, "spins along a": {"Mn1": 0.024, "Mn2": 0.026, "Mn3": 0.027, "Ru1": 0.049, "Ru2": 0.05}}}, "structure": {"cell": {"a": 4.228, "b": 12.676, "c": 5.998}, "sites": [["Mn", "2a", 0, 0, 0], ["Mn", "4i", 0, 0.3323, 0], ["Mn", "4j", 0, 0.3336, 0.5], ["Ru", "4l", 0, 0.5, 0.2465], ["Ru", "8n", 0, 0.167, 0.2487], ["Ga", "2d", 0, 0, 0.5]], "relaxed_in": "r²SCAN", "starting_structure": "a calculated one from the Alexandria database"}, "ground_state": {"method": "r²SCAN", "program": "dft", "energy_above_hull_meV_per_atom": 12, "magnetic_order": "ferromagnetic"}, "notes_on_the_results": {"notes": ["Spin–orbit coupling is added to the collinear state by second variation. In r²SCAN the spin moments within atomic spheres are Mn1 3.23, Mn2 3.35, Mn3 3.46, Ru1 −0.38, Ru2 −0.29 μB. The magnetic atoms are taken to be those of Mn1, Mn2 and Mn3.", "The easiest direction comes out as c. Spins along a cost 0.0120 meV per magnetic atom more, and along b, the hardest, 0.0426. The barrier between the first two is K = 0.060 MJ/m³, to within about 0.073 from the k-points and how they are summed. K is too near its error, so which direction is easier isn't settled.", "In meV per magnetic atom, the energy along a less that along c is made of +0.0165 from spin–orbit coupling in second variation with smearing, −0.0024 from removing the smearing and −0.0021 from the dipolar fields between the atoms (without a sample's shape). Half the change in each element's spin–orbit energy is Mn +0.0120, Ru +0.0017, Ga +0.0012. That splits what two elements cause together equally between them, and would add up to the first part if second order were exact.", "Orbital moments are means over a site's atoms, projected on orthogonalised (Löwdin) atomic orbitals, in second variation, and positive where parallel to the atom's spin.", "The anisotropy field 2|K|/M would be 0.139 T and the hardness 0.25, but no field, magnetic hardness or energy product is given as a value, since K's sign isn't settled.", "The dipolar part is summed over the spin density of the run without spin–orbit coupling. It leaves out each atom's field on itself, taking an atom to be all the points that lie nearest to it. With touching spheres as the atoms, it would be −0.0019 meV per magnetic atom, in place of −0.0021.", "In its projected form, r²SCAN sees the spin density only along the direction that is being tested, so a tilt of the spins away from that direction has no exchange field.", "The finest k-mesh has 8,100 points. The directions' energies are summed on it by tetrahedra, which have no smearing but converge more slowly with the k-mesh. The density, the spin and orbital moments and the elements' shares have a Gaussian smearing of 0.1 eV. The PAW data and the cutoff, of 528 eV, are the defaults of the DFT code."]}, "run_times": {"this_property": ["r²SCAN single point (12 atoms, 300 k-points, spin-polarised): 42 s on 8 vCPUs (Intel Xeon).", "NumPy and SciPy, dipolar sum over the spin density: 6 s on 8 vCPUs (Intel Xeon).", "r²SCAN single point with force-theorem magnetic anisotropy, continued from the converged state, 2 runs (12 atoms, 300 k-points, spin-polarised): 5.5 min (2,400-point k-mesh for the non-self-consistent bands) and 11 min (8,100-point k-mesh for the non-self-consistent bands) on 8 vCPUs (Intel Xeon).", "Together these used 2.3 vCPU-hours."]}}